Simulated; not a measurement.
{"title": "Co-reactant's ligand exchange, on α-cristobalite SiO₂(101) with 4.9 single silanols per nm²: first TaCl₅ binds at O–H and loses Cl as HCl; and in this step N₂H₄ replaces the grafted group's Cl with NHNH₂, releasing HCl", "sort": "co-reactant's ligand exchange", "process": "Steps of this sort occur in a co-reactant's half-cycle of atomic layer deposition. These molecules and this surface are one of many combinations that were calculated for comparison, and need not be a working process.", "equation": "O–TaCl₄* + N₂H₄ → O–TaCl₃(NHNH₂)* + HCl", "notation": "A star marks what is bound to the surface. The atoms before a grafted atom count the surface's hydrogens that its ligands have taken, and it may be bonded to more.", "surface": "α-cristobalite SiO₂(101) with 4.9 single silanols per nm², carrying the product of O–H* + TaCl₅ → O–TaCl₄* + HCl. Its Ta atom is bonded to one O and one OH of the face's own", "molecules": ["TaCl₅, tantalum pentachloride", "N₂H₄, hydrazine", "HCl, hydrogen chloride"], "series": [{"series": "on several surfaces: first TaCl₅ binds at X–H and loses Cl as HCl; and in this step N₂H₄ replaces the grafted group's Cl with NHNH₂, releasing HCl", "what_changes": "the surface", "here": "α-cristobalite SiO₂(101) with 4.9 single silanols per nm²"}, {"series": "on α-cristobalite SiO₂(101) with 4.9 single silanols per nm²: first MCl₅ binds at O–H and loses Cl as HCl; and in this step N₂H₄ replaces the grafted group's Cl with NHNH₂, releasing HCl", "what_changes": "the central atom M", "here": "Ta"}, {"series": "on α-cristobalite SiO₂(101) with 4.9 single silanols per nm²: first TaL₅ binds at O–H and loses L as HL; and in this step N₂H₄ replaces the grafted group's L with NHNH₂, releasing HL", "what_changes": "the ligand L", "here": "Cl"}, {"series": "on α-cristobalite SiO₂(101) with 4.9 single silanols per nm²: first TaCl₅ binds at O–H and loses Cl as HCl; and in this step HY replaces the grafted group's Cl with Y, releasing HCl", "what_changes": "the molecule HY", "here": "N₂H₄"}], "method": {"slab": "The slab was cut from the bulk crystal, with two sheets of tetrahedra. Its lowest layers are held at the bulk's places, and their cut bonds are capped with H. Its top was annealed with the learned potential PET-MAD-S 1.6, and r²SCAN+rVV10 then chose among several forms. The cell has r²SCAN+rVV10's own lattice constants. For this record DFT relaxed all but the 40 held atoms of the slab's 116 (TaSi₃₂H₁₅O₆₄Cl₄), in a periodic cell of 12.86 by 12.86 Å at 99° (1.63 nm²) that is 25 Å high. Any DFT that went into making the slab beforehand, as for its lattice constants, was done in our DFT code, another plane-wave PAW code.", "dft": "Plane-wave PAW DFT in VASP 6.6.1, with a cutoff of 500 eV, the Γ point alone, Gaussian smearing of 0.01 eV and a dipole correction. Each gas is one molecule in a box, at the same cutoff. The PAW datasets are VASP's Cl_h, H_GW, N_GW_new, O_GW_new, Si and Ta_sv_GW, whose projectors are applied in real space on slabs. Structures were converged on r²SCAN+rVV10's own forces, to 0.03 eV/Å unless a doubt says otherwise, by our optimiser, in which a learned potential only chooses the next point, or for some of this step's minima by a preconditioned L-BFGS on DFT's forces alone. Each energy is then a single point from a fresh start, with its total moment held at a whole number. Where a closed shell on a slab had orbitals that polarise easily, or a narrow gap, a start with opposed moments was tried too, and a triplet if that won, if the gap was narrow or, in r²SCAN+rVV10, if one atom had filled and empty levels close together. A molecule with a small gap was tried at other total moments. Other methods began from r²SCAN+rVV10's moments, and on a slab kept an open shell's total. The lowest state is given, and that search can miss a lower one. The values in HSE06-D3(BJ), rev-vdW-DF2 and RPBE are such single points on r²SCAN+rVV10's structures, and not those methods' own minima or saddles. RPBE has no dispersion term, so can put a state that dispersion binds, as it does a large adsorbed molecule, far too high. Short launches in RPBE start each run, seed its spins, and print the charges of r²SCAN+rVV10's orbitals, which they then hold still. Their energies and forces, of which VASP can warn, aren't used.", "search": "Paths were searched with the potential PET-MAD (PET-MAD-S 1.6, learned from r²SCAN without spin), with D3(BJ) added. From 12 choices of reacting atoms it relaxed 224 poses with the bonds half made, tried to climb from 32 of them to saddles, and drove the bonds from 20 other starts, and found 17 paths, repeats included. The choices were of these sorts: at the grafted Ta, with the molecule's hydrogen going straight to the Cl; at the grafted Ta, with the molecule's proton passed on by an OH bonded to one Si; at the grafted Ta, with the molecule's proton passed on by an OH bonded to one Si and one Ta. A second learned potential made 189 further searches for saddles and relaxed 200 poses of the adsorbed gas. The path that is given began as the second potential's proposal. 6 of the lowest paths were then tried in DFT. The record gives one that runs downhill from the gas if there is one, and otherwise the lowest, preferring those without side reactions. Each saddle has a negative curvature in DFT, and was followed down on both sides. A lower path, or another reaction altogether, may exist. Any barrier between the gas and the path's start wasn't searched for in DFT.", "zero_point_terms": "They are harmonic, from the vibrations of 17 atoms at and around the reacting bonds, with all the others held. Each is for r²SCAN+rVV10's own states, and needn't suit a method whose value is between others. DFT's are from central differences of 0.03 Å, which soften the turning of an X–H, so that a free H₂'s or HF's reads up to about 200i cm⁻¹. "}, "known_errors": ["This sort of step missed our check against measurements. Against 4 measured apparent activation energies, of silanes with silica's OH and of water with Al–CH₃, with zero-point terms added, r²SCAN+rVV10 was off by 0.27 eV on average (31% of their mean size), and too low in 2. On the same structures the error was 0.26 eV (30%) in HSE06-D3(BJ), 0.28 eV (33%) in rev-vdW-DF2, 0.48 eV (56%) in RPBE. Of 5 differences over 0.3 eV between those cases, r²SCAN+rVV10 had the right sign in 3, and was off by 0.45 eV (55%) on average. One reference was measured in supercritical CO₂, and one is our slope through two measured rates. No barrier of a metal precursor, or on a nitride, was checked. As a rough test of energies, one molecule's ligand exchanges in r²SCAN+rVV10 released this share of a whole cycle's measured heat, which includes the film's condensation: 72% for Al₂O₃. These checks, and any counts of repeated searches, are from calculations in our DFT code, another code. On our DFT code's structures for 81 cases, VASP's barriers and energies differed from that code's by a mean 0.016 eV in r²SCAN+rVV10 (1.4% of their mean size), by 0.009 eV or less in HSE06-D3(BJ) and RPBE (under 1%), and by 0.031 eV in rev-vdW-DF2 (3%). In the 38 quickest of 64 cases that were repeated whole, r²SCAN+rVV10's values differed by a median 0.013 eV (1%). But three of those searches ended with another path or site, and had values up to fourfold, or 1.5 eV, apart.", "In 97 random steps of this kind, searched with one potential, a second search with twice the tries found a path more than 0.1 eV lower, or one with no barrier, in 16, where barriers averaged 0.9 eV. Three slower ones hadn't ended, and neither search can find a mechanism that wasn't among its routes.", "In our DFT code, a finer k-mesh moved barriers and reaction energies by under 0.01 eV on average (under 1%), and by 0.17 eV at most.", "Energies are electronic ones, extrapolated to no smearing, with no zero-point, thermal or entropy terms and no spin–orbit coupling. They hold for this slab and coverage, and the slab's size wasn't varied for this case."], "doubts": ["Some of these results are doubtful; see the notes after them."], "reacting_bonds": {"site_and_mechanism": "at the grafted Ta, with the molecule's proton passed on by an OH bonded to one Si", "bonds_to_form": ["Ta112–N117", "H119–O105", "H109–Cl115"], "bonds_to_break": ["N117–H119", "O105–H109"], "bonds_free_to_break_or_stay": ["Ta112–Cl115"]}, "outcome": "One saddle was found on the path. The path's largest rise is from the path's start to the products apart.", "values": [{"quantity": "barrier", "definition": "The energy of the saddle less that of the path's start.", "eV": {"r²SCAN+rVV10": 1.45, "HSE06-D3(BJ)": 1.44, "rev-vdW-DF2": 1.4, "RPBE": 1.27}, "agreement": "The slab's 3 methods with dispersion span 0.05 eV, or 3% of r²SCAN+rVV10's value.", "zero_point_term_to_add_eV": {"r²SCAN+rVV10": -0.16}}, {"quantity": "saddle's energy from the gas", "definition": "The energy of the saddle less that of the reactants apart. It's negative where the saddle lies below the gas's level.", "eV": {"r²SCAN+rVV10": -0.4, "HSE06-D3(BJ)": -0.43, "rev-vdW-DF2": -0.31, "RPBE": 0.17}, "agreement": "The slab's 3 methods with dispersion agree on the sign, and span 0.12 eV, or 30% of r²SCAN+rVV10's value. RPBE, without dispersion, has the opposite sign to r²SCAN+rVV10.", "zero_point_term_to_add_eV": {"r²SCAN+rVV10": -0.06}}, {"quantity": "reverse barrier, with further reactions", "definition": "The energy of the saddle less that of the path's end. It isn't that of the equation as written, since other bonds have changed too (in the path's end, O104–H109 formed, and H109–Cl115 parted).", "eV": {"r²SCAN+rVV10": 0.32, "HSE06-D3(BJ)": 0.28, "rev-vdW-DF2": 0.29, "RPBE": 0.13}, "agreement": "The slab's 3 methods with dispersion span 0.04 eV, or 12% of r²SCAN+rVV10's value.", "zero_point_term_to_add_eV": {"r²SCAN+rVV10": -0.03}}, {"quantity": "largest rise", "definition": "Each method's own largest rise from one state to a later one, between the reactants and the products, among the states that it calculated. In r²SCAN+rVV10 it's from the path's start to the products apart.", "eV": {"r²SCAN+rVV10": 1.88, "HSE06-D3(BJ)": 1.8, "rev-vdW-DF2": 1.77, "RPBE": 1.27}, "agreement": "The slab's 3 methods with dispersion span 0.11 eV, or 6% of r²SCAN+rVV10's value.", "zero_point_term_to_add_eV": {"r²SCAN+rVV10": -0.22}}, {"quantity": "adsorption energy", "definition": "The energy of the path's start less that of the reactants apart. It's negative where the gas binds. The value includes a change of the surface's own, in which O104–Ta112 parted. Only places near the reacting sites were searched.", "eV": {"r²SCAN+rVV10": -1.85, "HSE06-D3(BJ)": -1.87, "rev-vdW-DF2": -1.71, "RPBE": -1.11}, "agreement": "The slab's 3 methods with dispersion agree on the sign, and span 0.16 eV, or 9% of r²SCAN+rVV10's value. RPBE, without dispersion, has the same sign as r²SCAN+rVV10.", "zero_point_term_to_add_eV": {"r²SCAN+rVV10": 0.1}}, {"quantity": "reaction energy", "definition": "The energy of the products apart less that of the reactants apart. It's negative where the step releases energy. The surface after was relaxed from this path's end, and may not be in its lowest form.", "eV": {"r²SCAN+rVV10": 0.03, "HSE06-D3(BJ)": -0.07, "rev-vdW-DF2": 0.06, "RPBE": -0.11}, "agreement": "The slab's 3 methods with dispersion disagree on the sign, and span 0.13 eV.", "zero_point_term_to_add_eV": {"r²SCAN+rVV10": -0.13}}, {"quantity": "reaction energy to the lowest product found", "definition": "The same equation's energy, to the lowest product of a separate search over sites and conformers, which a learned potential proposed and DFT relaxed. No path to that product was calculated. This case's series take this value. Its route or site, before it relaxed: at the grafted Ta, with the molecule's hydrogen going straight to the Cl. In it Ta112 is bonded to O98, N117, N118, Cl116, Cl113 and Cl115; N117 is bonded to H120, N118 and Ta112.", "eV": {"r²SCAN+rVV10": -0.4, "HSE06-D3(BJ)": -0.54, "rev-vdW-DF2": -0.42, "RPBE": -0.44}, "agreement": "The slab's 3 methods with dispersion agree on the sign, and span 0.14 eV, or 35% of r²SCAN+rVV10's value. RPBE, without dispersion, has the same sign as r²SCAN+rVV10."}, {"quantity": "reaction energy before anything leaves, with further reactions", "definition": "The energy of the path's end less that of the reactants apart. It isn't that of the equation as written, since other bonds have changed too (in the path's end, O104–H109 formed, and H109–Cl115 parted).", "eV": {"r²SCAN+rVV10": -0.71, "HSE06-D3(BJ)": -0.71, "rev-vdW-DF2": -0.6, "RPBE": 0.04}, "agreement": "The slab's 3 methods with dispersion agree on the sign, and span 0.11 eV, or 15% of r²SCAN+rVV10's value. RPBE, without dispersion, has the opposite sign to r²SCAN+rVV10.", "zero_point_term_to_add_eV": {"r²SCAN+rVV10": -0.03}}, {"quantity": "desorption energy of what leaves, with further reactions", "definition": "The energy of the products apart less that of the path's end. It includes the surface's relaxation afterwards, and no barrier to it was searched for. It isn't that of the equation as written, since other bonds have changed too (in the path's end, O104–H109 formed, and H109–Cl115 parted).", "eV": {"r²SCAN+rVV10": 0.74, "HSE06-D3(BJ)": 0.65, "rev-vdW-DF2": 0.66, "RPBE": -0.14}, "agreement": "The slab's 3 methods with dispersion agree on the sign, and span 0.09 eV, or 12% of r²SCAN+rVV10's value. RPBE, without dispersion, has the opposite sign to r²SCAN+rVV10.", "zero_point_term_to_add_eV": {"r²SCAN+rVV10": -0.1}}], "rate_constants": {"about": "log₁₀ of rates in s⁻¹ over one saddle at one site, by harmonic transition-state theory. Each takes its method's energies, and r²SCAN+rVV10's quantum vibrations of the atoms that the zero-point terms cover, with those under 50 cm⁻¹ raised to that. The spread is that of the methods with dispersion. It isn't the whole error, since tunnelling, other paths, anharmonic motion and the other atoms' entropy are left out. None is given where a barrier is too low for the theory, or from a molecule that the method binds by under 3kT. They haven't been checked against measurements, and aren't rates of growth or etching.", "tables": [{"of": "From the path's start over the saddle. The molecule can desorb instead, so this doesn't rank gases by how readily they react. The products lie above this saddle, so the whole step can be far slower.", "rates": [{"celsius": 100, "log10_per_second": {"r²SCAN+rVV10": -4.0, "HSE06-D3(BJ)": -3.8, "rev-vdW-DF2": -3.3, "RPBE": -1.6}, "spread_in_decades": 0.7}, {"celsius": 200, "log10_per_second": {"r²SCAN+rVV10": -0.2, "HSE06-D3(BJ)": -0.1, "rev-vdW-DF2": 0.4, "RPBE": 1.7}, "spread_in_decades": 0.6}, {"celsius": 300, "log10_per_second": {"r²SCAN+rVV10": 2.3, "HSE06-D3(BJ)": 2.4, "rev-vdW-DF2": 2.8, "RPBE": 3.8}, "spread_in_decades": 0.5}, {"celsius": 400, "log10_per_second": {"r²SCAN+rVV10": 4.1, "HSE06-D3(BJ)": 4.2, "rev-vdW-DF2": 4.5, "RPBE": 5.4}, "spread_in_decades": 0.4}]}]}, "notes": ["The first search's path had its top at -0.40 eV from the reactants apart in r²SCAN+rVV10, and a saddle at which none of the step's bonds was clearly changing. So the search was repeated from another seed. That gave a path whose saddles and end reach -0.15 eV, and whose last energy, with any further reactions, is +0.27 eV. It was less sound or not clearly better, so this record gives the first. The first's last energy is +0.03 eV.", "HSE06-D3(BJ)'s exact exchange is on VASP's coarser grid (PRECFOCK = Fast). "], "states": {"about": "All of these are r²SCAN+rVV10's, unless a key names another method. An atom's number is its place in the cell, and a bonded neighbour is any atom within about 1.3 times the sum of the covalent radii, which at a saddle can be a mere contact. Energies count from the surface before the step, with any arriving gas far away. An imaginary wavenumber is from DFT's curvature along a direction that the optimiser's model gave, so its size is roughly a lower limit. Stiff vibrations are the harmonic ones above 1300 cm⁻¹, of the atoms around the reacting bonds alone. A slab's gap and edges are those of the whole thin slab at its k-points, surface states and underside included, so they aren't the material's own. Where a molecule has no bound empty level, its LUMO is a state of its box. The dipole is the whole cell's, and is positive where its positive end is on top. Bader's charges are from VASP's smooth valence density, in basins that critic2 found, and in tests lay up to 0.23 e from those of our DFT code (about 6% of Si's, and 10% of H's). ", "in_order": [{"state": "the surface before the step", "is": "a minimum", "lengths_Å": {"H109–Cl115": 2.15, "O105–H109": 0.97, "Ta112–Cl115": 2.35}, "stiff_vibrations_per_cm": [3506, 3603], "bonded_neighbours_Å": {"O105": "H109 0.97, Si82 1.62", "H109": "O105 0.97", "Ta112": "O98 1.90, O104 2.34, Cl113 2.26, Cl116 2.33, Cl115 2.35, Cl114 2.37", "Cl115": "Ta112 2.35"}, "bader_charges_e": {"O105": -1.48, "H109": 0.66, "Ta112": 2.68, "Cl115": -0.56}, "gap_eV": {"r²SCAN+rVV10": 3.35, "HSE06-D3(BJ)": 4.24}, "band_edges_from_the_vacuum_eV": {"r²SCAN+rVV10": {"highest_filled": -7.97, "lowest_empty": -4.62}, "HSE06-D3(BJ)": {"highest_filled": -8.59, "lowest_empty": -4.35}}, "dipole_e_Å": -0.39}, {"state": "the arriving gas", "is": "a molecule of N₂H₄", "lengths_Å": {"N117–H119": 1.02}, "stiff_vibrations_per_cm": [1328, 1666, 1680, 3418, 3430, 3524, 3530], "bonded_neighbours_Å": {"N117": "H120 1.01, H119 1.02, N118 1.43", "H119": "N117 1.02"}, "bader_charges_e": {"N117": -0.81, "H119": 0.4}, "homo_lumo_gap_eV": {"r²SCAN+rVV10": 5.76, "HSE06-D3(BJ)": 6.31}}, {"state": "the path's start", "is": "a minimum", "energy_eV": -1.85, "lengths_Å": {"Ta112–N117": 2.23, "H119–O105": 1.95, "H109–Cl115": 2.32, "N117–H119": 1.03, "O105–H109": 0.97, "Ta112–Cl115": 2.5}, "bonded_neighbours_Å": {"O105": "H109 0.97, Si82 1.63", "H109": "O105 0.97", "Ta112": "O98 1.90, N117 2.23, N118 2.25, Cl116 2.33, Cl113 2.36, Cl114 2.39, Cl115 2.50", "Cl115": "Ta112 2.50", "N117": "H120 1.01, H119 1.03, N118 1.42, Ta112 2.23", "H119": "N117 1.03"}, "bader_charges_e": {"O105": -1.46, "H109": 0.65, "Ta112": 2.66, "Cl115": -0.64, "N117": -0.89, "H119": 0.56, "sum over the atoms from the gas": 0.34}, "gap_eV": {"r²SCAN+rVV10": 3.58, "HSE06-D3(BJ)": 4.52}, "dipole_e_Å": -0.21, "other_bonds_since_the_reactants": "Ta112–N118 formed, and O104–Ta112 parted"}, {"state": "the saddle", "is": "a saddle", "energy_eV": -0.4, "lengths_Å": {"Ta112–N117": 2.07, "H119–O105": 0.98, "H109–Cl115": 1.29, "N117–H119": 1.87, "O105–H109": 2.71, "Ta112–Cl115": 2.86}, "angles_deg": {"H119–N117–Ta112": 120, "Cl115–Ta112–N117": 71, "N117–H119–O105": 157, "H109–O105–H119": 85, "O105–H109–Cl115": 106, "Ta112–Cl115–H109": 99}, "imaginary_wavenumber_per_cm": 338, "stiff_vibrations_per_cm": [1389, 1610, 2829, 3371, 3394, 3482, 3515, 3692], "bonded_neighbours_Å": {"O105": "H119 0.98, Si82 1.61", "H109": "Cl115 1.29", "Ta112": "O98 1.90, N117 2.07, N118 2.18, Cl114 2.33, Cl113 2.36, Cl116 2.42, Cl115 2.86", "Cl115": "H109 1.29, Ta112 2.86", "N117": "H120 1.02, N118 1.41, Ta112 2.07", "H119": "O105 0.98"}, "bader_charges_e": {"O105": -1.52, "H109": 0.37, "Ta112": 2.61, "Cl115": -0.3, "N117": -0.81, "H119": 0.7}, "gap_eV": {"r²SCAN+rVV10": 3.46, "HSE06-D3(BJ)": 4.44}, "dipole_e_Å": 0.0, "other_bonds_since_the_reactants": "Ta112–N118 formed, and O104–Ta112 parted"}, {"state": "the path's end", "is": "a minimum", "energy_eV": -0.71, "lengths_Å": {"Ta112–N117": 2.08, "H119–O105": 0.99, "H109–Cl115": 1.64, "N117–H119": 1.74, "O105–H109": 4.34, "Ta112–Cl115": 2.57}, "bonded_neighbours_Å": {"O105": "H119 0.99, Si82 1.59", "H109": "O104 1.14, Cl115 1.64", "Ta112": "O98 1.92, N117 2.08, N118 2.17, Cl113 2.35, Cl114 2.40, Cl116 2.43, Cl115 2.57", "Cl115": "H109 1.64, Ta112 2.57", "N117": "H120 1.02, N118 1.41, Ta112 2.08", "H119": "O105 0.99"}, "bader_charges_e": {"O105": -1.52, "H109": 0.6, "Ta112": 2.63, "Cl115": -0.58, "N117": -0.83, "H119": 0.69}, "gap_eV": {"r²SCAN+rVV10": 3.47, "HSE06-D3(BJ)": 4.43}, "dipole_e_Å": -0.44, "other_bonds_since_the_reactants": "O104–H109 and Ta112–N118 formed, and O104–Ta112 parted"}, {"state": "the surface after the step", "is": "a minimum", "lengths_Å": {"Ta112–N117": 2.04, "H119–O105": 0.98, "N117–H119": 1.84}, "stiff_vibrations_per_cm": [1370, 1614, 3363, 3382, 3487, 3514, 3793], "bonded_neighbours_Å": {"O105": "H119 0.98, Si82 1.61", "Ta112": "O98 1.89, N117 2.04, N118 2.19, Cl114 2.31, Cl116 2.32, Cl113 2.37", "N117": "H120 1.02, N118 1.44, Ta112 2.04", "H119": "O105 0.98"}, "bader_charges_e": {"O105": -1.5, "Ta112": 2.65, "N117": -0.86, "H119": 0.67}, "gap_eV": {"r²SCAN+rVV10": 3.59, "HSE06-D3(BJ)": 4.55}, "band_edges_from_the_vacuum_eV": {"r²SCAN+rVV10": {"highest_filled": -7.13, "lowest_empty": -3.54}, "HSE06-D3(BJ)": {"highest_filled": -7.79, "lowest_empty": -3.24}}, "dipole_e_Å": 0.08, "other_bonds_since_the_reactants": "Ta112–N118 formed, and O104–Ta112 parted"}, {"state": "the leaving gas", "is": "a molecule of HCl", "lengths_Å": {"H109–Cl115": 1.28}, "stiff_vibrations_per_cm": [2971], "bonded_neighbours_Å": {"H109": "Cl115 1.28", "Cl115": "H109 1.28"}, "bader_charges_e": {"H109": 0.28, "Cl115": -0.28}, "homo_lumo_gap_eV": {"r²SCAN+rVV10": 7.8, "HSE06-D3(BJ)": 8.31}}]}, "structures": {"about": "Positions in Å of the reacting groups and the atoms that hold them, with the vacuum along +z. The slab is periodic in its plane, so two bonded atoms may be printed a cell apart. The minima and saddles are r²SCAN+rVV10's.", "the path's start": "Si82 3.48 2.71 12.80; O98 3.19 -1.52 13.80; O104 7.01 -1.31 14.19; O105 3.22 2.07 14.27; H109 3.95 1.61 14.72; Ta112 3.04 -1.86 15.67; Cl113 2.29 -1.73 17.90; Cl114 1.87 -3.91 15.27; Cl115 4.76 -0.10 16.07; Cl116 4.87 -3.25 15.99; N117 1.84 0.02 15.59; N118 0.96 -1.06 15.31; H119 1.95 0.69 14.82; H120 1.64 0.49 16.47; H121 0.55 -0.98 14.38; H122 0.26 -1.20 16.03", "the saddle": "Si82 3.49 2.67 12.84; O98 3.35 -1.53 13.79; O104 7.07 -0.99 14.35; O105 3.42 2.07 14.32; H109 5.34 0.42 15.29; Ta112 2.98 -1.88 15.62; Cl113 2.68 -1.95 17.96; Cl114 1.77 -3.84 15.23; Cl115 4.92 0.04 16.45; Cl116 5.00 -3.20 15.75; N117 2.09 -0.01 15.66; N118 1.04 -0.91 15.39; H119 2.79 1.36 14.59; H120 1.97 0.41 16.58; H121 0.61 -0.75 14.48; H122 0.35 -1.06 16.12", "the path's end": "Si82 3.47 2.68 12.88; O98 3.39 -1.57 13.78; O104 6.99 -1.34 14.18; O105 3.34 2.17 14.38; H109 6.27 -0.97 14.98; Ta112 3.18 -1.89 15.65; Cl113 2.77 -2.05 17.97; Cl114 1.77 -3.78 15.20; Cl115 5.22 -0.39 16.09; Cl116 4.96 -3.55 15.73; N117 2.40 0.04 15.76; N118 1.30 -0.82 15.55; H119 2.93 1.34 14.72; H120 2.37 0.44 16.69; H121 0.82 -0.63 14.67; H122 0.65 -0.94 16.32"}, "notes_on_the_results": {"doubts": ["By the path's end, O104–H109 formed, and H109–Cl115 parted too. The equation doesn't show that, and the energies include it.", "At the saddle none of the step's own bonds is clearly forming or breaking: each is either well beyond a bond's length or little changed by the unstable mode, in which H109 moves most. So it's either a very loose saddle or that of another motion on the way, such as a group's turning. Values that rest on it are this path's, and a better path may lie lower."]}, "run_times": ["search for the lowest product with the learned potential PET-MAD and D3(BJ), 2 runs (118 to 122 atoms): 344 to 374 s each on 16 vCPUs (Intel Xeon).", "first guesses at the step's saddles with the learned potential PET-MAD and D3(BJ), 3 runs (118 to 122 atoms): 342 to 626 s each on 16 vCPUs (AMD EPYC, Intel Xeon).", "relaxations with a learned potential, and not DFT, 4 runs (116 to 122 atoms): 22 to 54 s each on one shared H100.", "checks of the proposed structures with the learned potential PET-MAD and D3(BJ), 4 runs (118 to 122 atoms): 40 to 655 s each on 8 vCPUs (AMD EPYC, Intel Xeon).", "search for the step's paths with the learned potential PET-MAD and D3(BJ), 2 runs (122 atoms): 12,113 to 12,417 s each on 16 vCPUs (AMD EPYC).", "searches for saddles and their ends with a learned potential, and not DFT, 6 runs (122 atoms): 19 to 687 s each on one shared H100.", "single points of a molecule or a capped cluster in HSE06-D3(BJ), ωB97M-V, r²SCAN+rVV10, in a triple-zeta basis, in PySCF (6 atoms): 22 s on 8 vCPUs (AMD EPYC)."]}